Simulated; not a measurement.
{"film": "amorphous In–Zn oxide (In:Zn = 1:2)", "defect": "an oxygen vacancy", "method": "Plane-wave PAW DFT in VASP 6.6.1, with the potentials In_d, Ga_d_GW, Zn, O and H, at 450 eV, in a periodic amorphous cell of about 72 metal atoms, made self-consistent at the one k-point (¼, ¼, ¼). Each run begins with a rough one in PBEsol, which in a charged cell gives a BRMIX warning, as it starts from neutral atoms. Every run is a single point at a structure that r²SCAN relaxed in our DFT code, in a cell that a learned potential had quenched. A defect's structure is a minimum from a search about one site. It needn't be the lowest there, nor its charge the stable one. The cell has one defect for about 100 O, and a uniform background cancels any charge. Its O are matched to the perfect film's by the least movement, which also names any vacant site, and a distance from the defect is from the nearest of that site and its H. r²SCAN and LAK are meta-GGAs, and HSE06 is a screened hybrid. A quadrupole coupling, as NMR sees it, is C_Q = eQV_zz/h, where V_zz is the largest principal value in size of the electric field gradient at the nucleus, with the atoms at rest and no spin. η is that tensor's asymmetry, from 0 to 1, and near 1 the sign of C_Q means little. Q is 2.85783 for ²H, −25.58 for ¹⁷O, 772 for ¹¹⁵In, 107 for ⁷¹Ga and 122 for ⁶⁷Zn, in mb (Pyykkö, Mol. Phys. 116, 1328, 2018), the last good to 8%. The cores are frozen, so their polarisation is left out. The atoms described are any H, any hydroxyl's O, the nearest metal to any H on metal and, where electrons are trapped, the nearby metal or pair of metals whose spheres gain most s electrons in r²SCAN. Beside an H, those must also match the metals that hold the electrons in our DFT code. If that leaves no O or no metal, the most changed one is added, which is that within 4 Å whose 1s level the defect moves most, up or down. In, Ga and Zn count as bonded to O within 2.65, 2.35 and 2.5 Å, and to H within 2.45, 2.2 and 2.25, and H to O within 1.3.", "film's_making": "The film is modelled by 7 cubic, periodic and stoichiometric cells of 156 atoms, with no surface and no hydrogen of their own. A learned potential cooled each from a melt, at 10 K/ps from 1,900 to 700 K, at no pressure. 1 more of this film's cells was dropped for beginning to crystallise. r²SCAN relaxed the cells to zero pressure, though a cube keeps a shear stress of about 1 GPa, and aged them: it put a vacancy (neutral, and +2) or a proton at each O, or a hydride beside each metal atom, relaxed, undid that and relaxed again, and kept any form that was over 0.04 eV lower with no O–O or metal–metal bond. A wider search can still find lower ones. A sputtered or ALD film isn't made so, and its structure may differ.", "known_errors": "Against PySCF's r²SCAN with all electrons in 11 small molecules, the gradients at In, Ga and Zn were on average 10 to 12% too small with the usual potentials, and 2 to 4% with semicore ones, which free the next s and p shells. With either they were about 4% too small at O, and 3% too large at H. In four cells of amorphous InGaZnO₄, semicore potentials raised In's by 10%, Ga's by 9% and Zn's by 4%. No value here is corrected for that. In five defects' cells with the usual potentials, a cutoff of 600 eV or four k-points moved an element's in r²SCAN by under 1% on average. No larger cell was tried, and no second code has repeated a film.", "lab_check": "Against seven measured couplings of Zn, Ga and O in crystalline oxides and hydroxides, r²SCAN's median miss was 20%, which misses our bar of 15%, LAK's 20% and HSE06's 18%. r²SCAN's were 20 to 26% too small at three Ga, 43% at the one Zn, and up to 17% too large at three O. With semicore potentials, which we tried afterwards, its median miss was 18%. We found none at In or H, or in a film.", "series": "Quadrupole couplings: oxygen vacancies in amorphous In–Zn oxide (In:Zn = 1:2)", "cell": {"name": "cell 3, site 138", "atoms_with_no_defect": "In24 Zn48 O84", "side_Å": 12.44, "film's_density_g/cm³": 6.17}, "charge": "0", "metals_about_the_vacant_site_in_the_perfect_film": "In2Zn2", "atoms_within_4_Å_of_the_defect_or_described_below,_by_their_numbers_in_this_cell,_xyz_in_Å": "the vacant site: 0.00 0.00 0.00; In 2: 0.11 1.49 -0.82; Zn 35: 0.79 -0.92 -1.71; Zn 61: 1.93 0.71 1.31; In 23: -2.33 -0.84 0.81; O 96: -0.28 2.69 1.01; O 150: 1.47 -2.45 -0.69; O 74: -2.38 -1.43 -1.15; O 125: 2.38 1.83 -0.33; O 110: -1.75 1.65 -1.96; O 101: 1.24 -0.70 2.85; Zn 47: -1.68 1.83 2.04; Zn 42: -0.11 -3.21 0.25; Zn 63: -1.80 -0.27 -2.66; O 78: -1.34 -2.51 1.61; O 76: -1.84 0.06 2.72; O 81: 3.29 -0.63 0.84; O 95: -3.19 1.15 0.70; O 131: -0.23 -1.21 -3.35; O 84: 2.64 -0.49 -2.37; O 130: 0.79 2.28 -2.77; Zn 27: 3.29 -1.67 -0.82; In 11: -0.63 -1.55 3.51; Zn 58: -3.51 1.26 -1.24", "about_this_form": ["In r²SCAN this form's highest filled level lies over the conduction edge or within 0.3 eV of it, so in a larger cell the band may take its electrons."], "nuclei": [{"nucleus": "¹⁷O of atom 101", "is": "the most changed O within 4 Å", "neighbours_(and_how_many_O_each_metal_has)": "Zn at 1.97 Å (4 O), Zn at 2.01 Å (4 O), In at 2.15 Å (6 O), Zn at 2.20 Å (4 O)", "from_the_defect_Å": 3.18, "in_the_perfect_film": "Zn at 1.97 Å (4 O), Zn at 2.00 Å (4 O), In at 2.12 Å (6 O), Zn at 2.19 Å (5 O)", "moved_from_there_Å": 0.16, "in_the_perfect_film_in_r²SCAN": {"C_Q_MHz": -2.19, "η": 0.65}, "C_Q_MHz": {"r²SCAN": -1.68, "LAK": -1.46, "HSE06": -1.88}, "η": {"r²SCAN": 0.62, "LAK": 0.59, "HSE06": 0.61}}, {"nucleus": "¹¹⁵In of atom 2", "is": "a metal with a share of the trapped electrons", "neighbours": "O at 2.18, 2.21, 2.22 and 2.35 Å; nearest metal Zn at 2.65 Å", "from_the_defect_Å": 1.7, "in_the_perfect_film": "O at 2.11, 2.14, 2.14, 2.17 and 2.17 Å; nearest metal Zn at 3.00 Å", "moved_from_there_Å": 0.47, "s_electrons_gained_in_r²SCAN": 0.14, "in_the_perfect_film_in_r²SCAN": {"C_Q_MHz": 213, "η": 0.52}, "C_Q_MHz": {"r²SCAN": -115, "LAK": -129, "HSE06": -132}, "η": {"r²SCAN": 0.7, "LAK": 0.68, "HSE06": 0.65}}, {"nucleus": "⁶⁷Zn of atom 35", "is": "a metal with a share of the trapped electrons", "neighbours": "O at 1.95, 1.96 and 2.01 Å; nearest metal In at 2.65 Å", "from_the_defect_Å": 2.09, "in_the_perfect_film": "O at 1.95, 1.98, 2.02 and 2.03 Å; nearest metal Zn at 2.78 Å", "moved_from_there_Å": 0.14, "s_electrons_gained_in_r²SCAN": 0.05, "in_the_perfect_film_in_r²SCAN": {"C_Q_MHz": 17.1, "η": 0.68}, "C_Q_MHz": {"r²SCAN": -13.9, "LAK": -13.5, "HSE06": -14.0}, "η": {"r²SCAN": 0.25, "LAK": 0.09, "HSE06": 0.12}}], "other_atoms_within_4_Å": {"columns": "the atom (and its neighbours), its distance from the defect in Å, C_Q in MHz in the perfect film in r²SCAN, the same here in r²SCAN, LAK and HSE06, and η here in r²SCAN", "rows": ["Zn 61 (4 O, was 5 O) 2.44 -6.9 23.8 24.2 23.9 0.35", "In 23 (5 O, was 6 O) 2.61 216 280 277 298 0.24", "O 96 (In2Zn2) 2.88 -1.72 0.66 0.69 0.71 0.77", "O 150 (Zn4) 2.94 -2.43 2.33 2.15 2.37 0.80", "O 74 (InZn2) 3.01 4.45 4.78 4.49 4.98 0.11", "O 125 (In2Zn2) 3.02 -1.70 -2.40 -2.24 -2.45 0.98", "O 110 (In2Zn2) 3.10 2.55 1.93 1.77 1.98 0.43", "Zn 47 (4 O) 3.22 26.4 27.2 27.7 27.7 0.62", "Zn 42 (4 O) 3.22 22.2 -18.7 -19.1 -19.6 0.90", "Zn 63 (5 O) 3.22 29.1 29.6 30.3 29.8 0.06", "O 78 (In2Zn, was In3Zn) 3.26 -2.25 -1.80 -1.70 1.92 0.98", "O 76 (In2Zn2) 3.29 2.51 2.04 1.94 2.09 0.46", "O 81 (Zn4) 3.46 -3.37 -3.28 -3.12 -3.40 0.80", "O 95 (In2Zn2) 3.46 2.11 1.67 1.63 1.66 0.43", "O 131 (InZn3) 3.56 -2.41 -2.22 -2.03 -2.26 0.43", "O 84 (InZn3) 3.58 -2.16 -2.10 -2.04 -2.28 0.60", "O 130 (In3Zn) 3.67 2.61 -2.67 -2.47 -2.93 0.82", "Zn 27 (4 O) 3.78 11.6 11.9 12.0 12.1 0.91", "In 11 (6 O) 3.89 184 148 147 155 0.40", "Zn 58 (4 O) 3.93 24.8 22.4 22.8 22.7 0.26"]}, "run_times": ["r²SCAN ground state, with core levels and field gradients, in VASP, 2 runs (155 to 156 atoms): 564 to 632 s each on 16 vCPUs (AMD EPYC).", "LAK ground state, with core levels and field gradients, in VASP (155 atoms): 955 s on 16 vCPUs (AMD EPYC).", "HSE06 ground state, with core levels and field gradients, in VASP (155 atoms): 1,937 s on 16 vCPUs (Intel Xeon)."]}